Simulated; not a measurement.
{"formula": "Ag6V2O5(AsO4)2", "space_group": "C2/c", "property": "band gap", "method": {"name": "HSE06, without phonons or spin–orbit coupling, but for the values that name the coupling", "program": "dft", "known_error": "In our tests on 25 oxides of early transition metals to which it gave 2 to 4 eV, HSE06 missed the measured gap, mostly an edge of absorption, by 0.4 eV on average, and was usually too wide."}, "structure": {"cell": {"a": 18.804, "b": 5.377, "c": 12.987, "beta": 112.18}, "sites": [["Ag", "8f", 0.0014, 0.0222, 0.3887], ["Ag", "8f", 0.2002, 0.019, 0.457], ["Ag", "8f", 0.2069, 0.0181, 0.2021], ["V", "8f", 0.0912, 0.465, 0.7704], ["As", "8f", 0.1203, 0.5003, 0.5386], ["O", "4e", 0, 0.3753, 0.25], ["O", "8f", 0.0676, 0.4118, 0.1136], ["O", "8f", 0.0881, 0.3419, 0.9159], ["O", "8f", 0.1028, 0.1706, 0.7386], ["O", "8f", 0.1154, 0.1886, 0.5193], ["O", "8f", 0.1741, 0.3873, 0.3245], ["O", "8f", 0.2119, 0.4017, 0.1084]], "relaxed_in": "r²SCAN", "starting_structure": "a calculated one from the Materials Project"}, "values": {"band_gap_eV": 2.65, "gap_type": "direct", "valence_top_at": "Γ", "conduction_bottom_at": "Γ", "least_direct_gap_eV": 2.65, "band_gap_with_spin_orbit_eV": 2.62}, "ground_state": {"method": "r²SCAN", "program": "dft", "energy_above_hull_meV_per_atom": 4, "band_gap_eV": 1.48, "magnetic_order": "none"}, "notes_on_the_results": {"notes": ["The gap with spin–orbit coupling is HSE06's, less the 0.03 eV that the coupling takes from the gap in r²SCAN on this structure."]}, "run_times": {"this_property": ["HSE06 single point with band energies (46 atoms, 30 k-points, bands at 5 k-points): 92 s on 32 vCPUs (AMD EPYC).", "r²SCAN+SOC single point with band energies (46 atoms, 20 k-points, with a search for the band edges over many further k-points): 58 s on 16 vCPUs (AMD EPYC).", "Together these used 65 vCPU-minutes.", "Of these, the runs added for a study of the band edges with spin–orbit coupling (methods run: r²SCAN+SOC) used 15 vCPU-minutes.", "A calculation may also rest on runs that weren't added for it."]}}